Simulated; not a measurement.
{"formula": "BaMoCl6", "space_group": "R-3", "property": "relaxed structure and formation energy", "method": {"name": "r²SCAN+U+rVV10 (U = 2.7 eV on Mo)", "program": "dft", "known_error": "On oxides and halides with a U in our tests, it missed measured formation enthalpies by 0.03 eV per atom and volumes by 2% on average. Its competing phases and elements may have used any of our builds. Put on one zero, their energies agreed within 0.13 meV per atom in nine of ten, but about one magnetic run in fifty ended in another state."}, "notes": ["A learned potential took the relaxation's first steps, and DFT finished it. No distortion of lower symmetry was looked for, except any that an order of spins or orbitals brings, so the crystal may be unstable against one.", "The hull is built from a list of measured and predicted phases of these elements, in the same method. Most of those were relaxed by a learned potential and then loosely by DFT, which in a few left the potential's cell as it was.", "The energies of the metals with a U, and of O₂, F₂ and Cl₂, each have a shift that is fitted to measured formation enthalpies.", "The formation energy is relative to bcc Ba, Mo's fitted energy and Cl₂'s fitted energy.", "Our list of phases has no other structure of this formula, so none was compared.", "r²SCAN+U+rVV10 can choose the wrong magnetic order, or give one to a crystal that really has none."], "caution": "Some of these results are doubtful; see the notes after them.", "structure": {"cell": {"a": 6.554, "c": 18.156}, "sites": [["Ba", "3a", 0, 0, 0], ["Mo", "3b", 0, 0, 0.5], ["Cl", "18f", 0.0067, 0.4055, 0.091]], "relaxed_in": "r²SCAN+U+rVV10 (U = 2.7 eV on Mo)", "before_relaxation": {"source": "a calculated one from the Alexandria database", "space_group": "R-3", "cell": {"a": 6.738, "c": 18.566}, "sites": [["Ba", "3a", 0, 0, 0], ["Mo", "3b", 0, 0, 0.5], ["Cl", "18f", 0.0209, 0.4019, 0.0925]]}}, "values": {"formation_energy_eV_per_atom": -1.724, "energy_above_hull_meV_per_atom": 48, "band_gap_eV": 0.93, "gap_is_direct": false, "least_direct_gap_eV": 1.27, "density_g_per_cm3": 3.29, "volume_Å3_per_atom": 28.14, "magnetic_order": "ferromagnetic", "kind_of_order_is_decided_in_this_method": true, "net_moment_μB_per_formula_unit": 2.0, "dimensions_of_bonding": 3, "is_polar": false, "nearest_neighbours_Å": {"Mo–Cl": 2.39, "Ba–Cl": 3.11}, "neighbours": {"Ba": "6 Cl at 3.11 Å [BaCl₆ octahedron, angles 86 to 94°]", "Mo": "6 Cl at 2.39 Å [MoCl₆ octahedron]", "Cl": "1 Mo at 2.39 Å and 1 Ba at 3.11 Å"}, "lowest_mixture_of_other_formulas": [{"formula": "BaCl2", "space_group": "Pnma", "share_of_atoms": 0.375, "formation_energy_eV_per_atom": -2.955, "structure_is_from": "the Materials Project"}, {"formula": "MoCl5", "space_group": "P-1", "share_of_atoms": 0.375, "formation_energy_eV_per_atom": -0.9, "structure_is_from": "the Materials Project"}, {"formula": "MoCl3", "space_group": "C2/m", "share_of_atoms": 0.25, "formation_energy_eV_per_atom": -1.308, "structure_is_from": "the Materials Project"}], "energy_above_that_mixture_meV_per_atom": 48}, "notes_on_the_results": {"notes": ["Through its 6 Cl, Ba shares corners with 6 Mo. Through its 6 Cl, Mo shares corners with 6 Ba.", "Occupations of the d shells' natural orbitals, out of 1 for each spin, with U = 2.7 eV on Mo: Mo, majority 0.98 × 2, 0.43 × 2, 0.31 and minority 0.37 × 2, 0.20, 0.15 × 2.", "The electrons with a U may settle in several states, and this is the lowest that a search found in this cell.", "The band gap is indirect, from the zone-boundary point k = (0.5, 0, 0.5) to Γ. Both edges of the gap belong to the majority spin. The least direct gap within one spin lies at the zone-boundary point k = (0.5, 0, 0.5). Here k is in the reciprocal axes of the conventional cell.", "The gap in r²SCAN+U+rVV10 may be too narrow, but a U on Mo or W can also open a gap in a crystal that is really a metal."]}, "run_times": {"relaxation_and_ground_state": ["The learned potential PET-MAD, first guess at the structure, which DFT may not use (8 atoms): 14 s on 4 vCPUs (AMD EPYC).", "r²SCAN+U+rVV10 single point, 5 runs (8 atoms, spin-polarised): from 7 s (25 k-points, light settings) to 15 s (50 k-points) on 4 vCPUs (Intel Xeon), summing to 56 s.", "r²SCAN+U+rVV10 single point, 5 runs (spin-polarised): from 7 s (8 atoms, 200 k-points) to 13 s (16 atoms, 100 k-points) on 16 vCPUs (Intel Xeon), summing to 51 s.", "r²SCAN+U+rVV10 search for the lowest filling of the orbitals, 2 runs (8 atoms, 16 k-points, spin-polarised, light settings): 15 s to 2.0 min each on 4 vCPUs (Intel Xeon).", "r²SCAN+U+rVV10 relaxation, 2 runs (8 atoms, spin-polarised): 8 s (98 k-points, 2 steps) and 10 s (50 k-points, 6 steps) on 16 vCPUs (Intel Xeon).", "r²SCAN+U+rVV10 single point (8 atoms, 4×4×4 k-mesh, light settings): 24 s on 4 vCPUs (Intel Xeon).", "r²SCAN+U+rVV10 single point with band energies, 3 runs (8 atoms, 200 k-points, spin-polarised): from 9 s (bands at 90 k-points) to 11 s (bands at 15 k-points) on 16 vCPUs (Intel Xeon), summing to 31 s.", "Together these used 42 vCPU-minutes."]}}